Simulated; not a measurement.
{"formula": "La2Ni7", "space_group": "R-3m", "property": "plasma frequency and Fermi velocity", "method": {"name": "r²SCAN", "program": "The DFT code and BoltzTraP2 26.3.1", "known_error": "In our tests on 28 metals, its plasma frequencies missed the measured ones by 13% in the median and were mostly too high, most of all in the magnets Fe and FeSn, at 1.7 and 2.6 times the measured."}, "notes": ["BoltzTraP2 interpolated the bands from 1909 irreducible k-points. The sums over the Fermi surface are at 300 K, without spin–orbit coupling. The plasma frequency is Drude's, unscreened. All electrons are taken to have one mean free path λ, which isn't calculated. Correlations that make electrons heavier are left out.", "These are the figures of the magnetic order that is given, and can change much with that order.", "The remaining notes are on the crystal's structure and ground state.", "r²SCAN can give a metal moments that are too large, or that the real one lacks, and can choose the wrong order."], "values": {"plasma_frequency_eV": 2.28, "rms_fermi_velocity_1e5_m_per_s": 2.11, "resistivity_times_mean_free_path_1e-16_ohm_m2": 21.8, "lowest_plasma_frequency_eV": 1.67, "highest_plasma_frequency_eV": 2.53, "resistivity_times_mean_free_path_along_best_axis_1e-16_ohm_m2": 18.2, "resistivity_times_mean_free_path_along_worst_axis_1e-16_ohm_m2": 36.3, "spin_polarisation_of_current_percent": -2}, "structure": {"cell": {"a": 4.991, "c": 36.709}, "sites": [["La", "6c", 0, 0, 0.3539], ["La", "6c", 0, 0, 0.4494], ["Ni", "3a", 0, 0, 0], ["Ni", "6c", 0, 0, 0.1129], ["Ni", "6c", 0, 0, 0.2211], ["Ni", "9d", 0.5, 0, 0.5], ["Ni", "18h", 0.166, 0.834, 0.9413]], "relaxed_in": "r²SCAN", "starting_structure": "a calculated one from the Materials Project"}, "ground_state": {"method": "r²SCAN", "program": "dft", "energy_above_hull_meV_per_atom": 0, "magnetic_order": "ferromagnetic"}, "notes_on_the_results": {"notes": ["The plasma frequency is 2.53 eV in the ab plane and 1.67 along c, with a root mean square of 2.28.", "The resistivity times λ is 18.2 × 10⁻¹⁶ Ω m² in the ab plane and 36.3 along c, with a harmonic mean of 21.8.", "The mean plasma frequency is 1.60 eV for the majority spin and 1.63 eV for the minority spin, which add in squares. In these sums the two spins have 0.19 and 0.47 states per eV and atom, with root-mean-square velocities of 2.74 and 1.79 × 10⁵ m/s. With one relaxation time, the current's spin polarisation is 2%, in favour of the minority spin."]}, "run_times": {"this_property": ["r²SCAN single point with band energies, 22 runs (18 atoms, 432 k-points, spin-polarised): from 40 s (bands at 48 k-points) to 75 s (bands at 239 k-points) on 16 vCPUs, summing to 21 min.", "BoltzTraP2, band interpolation and Boltzmann transport, 5 runs (18 atoms): from 8 s (25 bands, 104 irreducible k-points) to 39 s (27 bands, 1,909 irreducible k-points) on 4 vCPUs, summing to 79 s.", "Together these used 5.6 vCPU-hours."]}}